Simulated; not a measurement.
{"formula": "BaCaAsH", "space_group": "P6_3mc", "property": "electric field gradients and quadrupole couplings", "method": {"name": "r²SCAN+rVV10", "program": "dft", "known_error": "In our tests on 74 crystals, 83 quadrupole couplings of various elements lay typically 10% from the measured ones, and within 25% four times in five, though small ones can be far off."}, "notes": ["The gradients are for atoms at rest. Vzz is the tensor's principal value of largest size. A coupling is the size of eQVzz/h, for the isotope's tabulated quadrupole moment Q (Stone, IAEA, INDC(NDS)-0833, 2021).", "Our tests had no ²H.", "The remaining notes are on the crystal's structure and ground state.", "The gap in r²SCAN+rVV10 is typically 20 to 30% too narrow, by our tests."], "structure": {"cell": {"a": 4.846, "c": 10.98}, "sites": [["Ba", "2b", "1/3", "2/3", 0], ["Ca", "2a", 0, 0, 0.2447], ["As", "2b", "1/3", "2/3", 0.6844], ["H", "2a", 0, 0, 0.4522]], "relaxed_in": "r²SCAN+rVV10", "starting_structure": "a calculated one from the Alexandria database"}, "values": {"sites": {"Ba": {"Vzz_1e21_V_per_m2": -2.18, "asymmetry": 0.0, "isotope": "137Ba", "quadrupole_coupling_size_MHz": 12.5, "highest_NQR_line_MHz": 6.23}, "Ca": {"Vzz_1e21_V_per_m2": 1.97, "asymmetry": 0.0, "isotope": "43Ca", "quadrupole_coupling_size_MHz": 1.94, "highest_NQR_line_MHz": 0.416}, "As": {"Vzz_1e21_V_per_m2": 2.43, "asymmetry": 0.0, "Vzz_axis": "along c", "isotope": "75As", "quadrupole_coupling_size_MHz": 18.3, "highest_NQR_line_MHz": 9.15}, "H": {"Vzz_1e21_V_per_m2": 0.11, "asymmetry": 0.0, "isotope": "2H", "quadrupole_coupling_size_MHz": 0.0076, "highest_NQR_line_MHz": 0.0057}}}, "ground_state": {"method": "r²SCAN+rVV10", "program": "dft", "energy_above_hull_meV_per_atom": 40, "magnetic_order": "none"}, "notes_on_the_results": {"notes": ["By Löwdin's projections, As's p orbital along the axis of Vzz holds 1.40 electrons, and the two across it 1.42 each on average. These counts move charge from anions to cations, so they compare only between sites with like neighbours, and to about 0.03 electron. In our tests an imbalance of under 0.2 electron followed the gradient poorly."]}, "run_times": {"this_property": ["r²SCAN+rVV10 single point with electric field gradients (8 atoms, 256 k-points): 17 s on 4 vCPUs (Intel Xeon).", "r²SCAN+rVV10 single point (8 atoms, 256 k-points): 23 s on 4 vCPUs (Intel Xeon).", "Together these used 2.7 vCPU-minutes."]}}